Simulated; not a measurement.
{"step": "dmpd* → CH3C(CH)CHC(CH2)CH3* + H*", "abbreviations": {"dmpd": "2,4-dimethylpentadienyl, C7H11"}, "face": "Ru(10-15)", "about": "Part of a network of reactions for the thermal atomic layer deposition of Ru on itself. The slab was cut from the crystal at rev-vdW-DF2's lattice (a = 2.711, c = 4.276 Å), and is 7.2 Å thick, with its lowest 50% of atoms held. It has narrow (0001) terraces, between steps of both close-packed sorts. In rev-vdW-DF2's tests of this slab with Cl, CO and an adatom, a finer k-mesh than the energies' moved an energy of adsorption by up to 0.01 eV (0.6%), a wider cell (where the site was the same) by 0.01 eV (0.6%), and more held layers by 0.13 eV (7.0%), where the percentages are of those energies' mean size.", "method": "Plane-wave PAW DFT in our DFT code. rev-vdW-DF2 made the structures and vibrations, from starts that learned potentials proposed, and r²SCAN+rVV10, optB88-vdW and RPBE are single points on those structures. optB88-vdW is close kin to rev-vdW-DF2, so their agreement shows little, and RPBE has no dispersion, so it binds large fragments too weakly. A star marks what is adsorbed. Each fragment is alone in its cell on a clean face, where a film that grows is crowded and rough. Energies are electronic, with no zero-point energy unless they say so. The slab is Ru80, with its lowest 40 atoms held, in a cell of 1.35 nm² by 25 Å, with a dipole correction. Its k-mesh is 2×2 shifted for structures and 3×3 for energies, which are extrapolated from a Gaussian smearing of 0.2 eV. Each energy had a search for lower electronic states. rev-vdW-DF2's also tested for a magnet, and the other methods have spin only where it found one. Wavenumbers are with the slab held still, so by the reduced mass the stretch of a bond to one of its atoms is too low, by up to about half where that atom is much the lighter. Reactants and products are each at their lowest found, and apart, from runs that aren't among those timed here. Atoms count as bonded within 1.22 times the sum of their covalent radii plus 0.1 Å, and hollows of different stacking aren't told apart.", "search": "The learned potential PET-MAD began 18 scans and 40 guesses with the bonds half made, and refined the lowest, which it also tried at 24 other places. Another learned potential climbed from 32 copies of the lowest tops. DFT tried 4 of the lowest paths, and a lower one may exist. Moves between sites and conformers are taken to be faster than the step. One calculator jumped between all these structures, which is the likely cause of any warning on its trajectory's energy.", "known_errors": ["Against 15 barriers of small molecules on Ru, Rh, Ir and NiAl, derived from measurements (three are those of functionals that match molecular beams, one of them RPBE), the mean absolute error was 0.41 eV (46% of the mean size) in rev-vdW-DF2, 0.50 (55%) in r²SCAN+rVV10, 0.35 (39%) in optB88-vdW and 0.16 (18%) in RPBE. On average rev-vdW-DF2 put the 7 from the gas 0.56 eV (77%) too low, the 5 splittings on the surface 0.29 eV (31%) too low and the 3 recombinations 0.28 eV (22%) too high. In rev-vdW-DF2, 29 differences between them of over 0.2 eV (0.87 on average) were 58% off, and 86% had the right sign. So rev-vdW-DF2 missed our pass mark (0.2 eV and 25%, with differences under 50% off and 85% right in sign). RPBE met it. Trends between faces are barely tested. No measured case had a halogen, a precursor or a large ligand, or was on Mo or a silicide.", "A random 162 steps were searched again on PET-MAD alone, about three times as hard and from another seed. In rev-vdW-DF2 its top was over 0.1 eV lower (about 14% of a typical barrier) in 24, and that much higher in 11. Only 10 of the lower ones were converged saddles that lead to the products, and those were at most 0.5 eV lower.", "As a test of the program alone, VASP made r²SCAN+rVV10 single points on the same structures for 1099 steps of smaller fragments without spin. Its barriers differed from our DFT code's by a mean 0.004 eV (0.6% of their mean size), and by at most 0.03."], "outcome": "The top is a saddle that was converged on DFT's forces, with a negative curvature along its mode. DFT relaxations from its two sides gave the structures before and after it. Those could stop at 0.05 eV/Å, so either may be a shelf and no true minimum.", "top_above_the_reactants_eV": {"rev-vdW-DF2": 0.79, "r²SCAN+rVV10": 0.82, "optB88-vdW": 0.83, "RPBE": 0.77, "range": "0.06 eV, 7% of their mean size (0.04 eV without RPBE)"}, "reaction_energy_eV": {"rev-vdW-DF2": 0.35, "r²SCAN+rVV10": 0.31, "optB88-vdW": 0.52, "RPBE": 0.62, "range": "0.31 eV, 69% of their mean size (0.21 eV without RPBE)", "signs": "agree"}, "rates": {"about": "By transition-state theory, at kT/h over the highest in free energy of the top and the two sides, with no tunnelling, diffusion or count of equivalent paths. Where two fragments meet, a constant is per site, and is to be multiplied by both coverages. The adsorbate's atoms vibrate harmonically on a rigid slab, with imaginary modes and those under 50 cm⁻¹ raised to that, which understates the entropy of what is loosely bound.", "°C": [200, 300, 400], "forward": {"rev-vdW-DF2_zero_point_change_to_the_top_eV": -0.16, "rev-vdW-DF2_prefactor_over_the_top_at_300_°C_per_s": "1.4e+13", "log10_rate_constant_per_s": {"rev-vdW-DF2": [6.3, 7.6, 8.5], "r²SCAN+rVV10": [6.0, 7.3, 8.3], "optB88-vdW": [5.9, 7.3, 8.2], "RPBE": [6.6, 7.8, 8.7], "range": [0.7, 0.5, 0.5], "range_without_RPBE": [0.4, 0.3, 0.3]}}, "backward": {"rev-vdW-DF2_zero_point_change_to_the_top_eV": 0.07, "rev-vdW-DF2_prefactor_over_the_top_at_300_°C_per_s": "1.5e+13", "log10_rate_constant_per_s": {"rev-vdW-DF2": [7.7, 8.7, 9.4], "r²SCAN+rVV10": [6.9, 8.0, 8.8], "optB88-vdW": [9.1, 9.8, 10.3], "RPBE": [10.8, 11.3, 11.6], "range": [3.9, 3.3, 2.8], "range_without_RPBE": [2.2, 1.8, 1.5]}}}, "in_rev-vdW-DF2": {"apart": {"dmpd*": "C to 1 Ru (×3); C to 2 Ru (×2)", "CH3C(CH)CHC(CH2)CH3*": "C to 3 Ru; H to 1 Ru; C to 1 Ru (×2); C to 2 Ru (×2)", "H*": "H to 2 Ru"}, "along_the_path": {"before": {"eV_against_the_top_on_the_structures_mesh": -0.83, "parting_C12–H13_Å": 1.11, "bonded": "C to 2 Ru (×3); C to 1 Ru (×2)"}, "top": {"eV_against_the_top_on_the_structures_mesh": 0.0, "parting_C12–H13_Å": 1.75, "bonded": "C to 1 Ru (×4); C to 2 Ru; H to 1 Ru"}, "after": {"eV_against_the_top_on_the_structures_mesh": -0.57, "parting_C12–H13_Å": 2.79, "bonded": "C to 1 Ru (×4); C to 2 Ru; H to 2 Ru"}}, "at_the_top": {"bonds_to_the_slab_Å": {"C1–Ru(s)": [2.19], "C4–Ru(s)": [2.19], "C9–Ru(s)": [2.38], "C11–Ru(s)": [2.13], "C12–Ru(s)": [2.08, 2.12], "H13–Ru(s)": [1.68]}, "own_bonds_Å": {"C1–C4": 1.45, "C4–C5": 1.51, "C4–C9": 1.46, "C9–C11": 1.46, "C11–C12": 1.47, "C11–C15": 1.51}, "bader_charge_e": -0.57, "bader_charges_e": {"C1": -0.19, "C4": -0.07, "C5": 0.03, "C9": -0.13, "C11": -0.07, "C12": -0.29, "C15": 0.03}, "work_function_eV": {"clean": 4.87, "with_it": 4.4}, "d_band_centre_of_the_bonded_atoms_when_clean_eV": -1.32, "largest_move_of_a_slab_atom_Å": 0.14, "wavenumbers_cm-1": "832i 53 74 112 138 176 193 195 278 304 329 351 359 401 471 489 536 581 582 688 743 773 828 839 892 950 977 993 995 1009 1072 1175 1232 1286 1305 1346 1358 1380 1402 1412 1425 1429 1449 1727 2912 2915 2920 2980 2986 2996 3014 3017 3025 3048", "structure_Å": "C1 0.00 0.00 1.88; H2 -1.07 -0.22 1.97; H3 0.28 1.00 2.24; C4 0.97 -1.05 2.08; C5 2.34 -0.69 2.60; H6 2.51 0.39 2.49; H7 2.42 -0.95 3.67; H8 3.15 -1.21 2.06; C9 0.49 -2.42 1.93; H10 -0.60 -2.52 1.94; C11 1.22 -3.69 1.96; C12 0.43 -4.81 1.44; H13 1.06 -6.43 1.64; H14 -0.61 -4.96 1.75; C15 2.59 -3.89 2.56; H16 2.92 -4.93 2.36; H17 3.35 -3.22 2.15; H18 2.56 -3.74 3.65; Ru(s) 0.62 -0.78 -0.07; Ru(s) 0.89 -3.52 -0.14; Ru(s) 1.17 -6.16 -0.02"}}, "run_times": ["a search for a fragment's poses with the learned potential PET-MAD (98 atoms): 1,185 s on 16 vCPUs (Intel Xeon).", "a search for a step's saddles with the learned potential PET-MAD (98 atoms): 880 s on 16 vCPUs (Intel Xeon).", "rev-vdW-DF2 search for a saddle and its ends in our DFT code, with the learned potential PET-MAD choosing the steps, 2 runs (98 atoms): 652 to 4,698 s each on 16 vCPUs (AMD EPYC, Intel Xeon).", "rev-vdW-DF2 relaxation of a slab in our DFT code (80 atoms): 45 s on 16 vCPUs (AMD EPYC).", "rev-vdW-DF2 single point on a slab in our DFT code, with a search for lower electronic states, 3 runs (80 to 98 atoms): 31 to 422 s each on 16 vCPUs (AMD EPYC).", "r²SCAN+rVV10 single point on a slab in our DFT code, with a search for lower electronic states, 2 runs (80 to 98 atoms): 170 to 272 s each on 16 vCPUs (AMD EPYC).", "optB88-vdW single point on a slab in our DFT code, with a search for lower electronic states, 2 runs (80 to 98 atoms): 45 to 148 s each on 16 vCPUs (AMD EPYC, Intel Xeon).", "RPBE single point on a slab in our DFT code, with a search for lower electronic states, 2 runs (80 to 98 atoms): 39 to 146 s each on 16 vCPUs (AMD EPYC, Intel Xeon).", "searches for saddles and their ends with a learned potential, and not DFT (98 atoms): 37 s on one shared H100.", "rev-vdW-DF2 force constants of an adsorbate by finite differences in our DFT code, 3 runs (98 atoms): 828 to 2,705 s each on 16 vCPUs (AMD EPYC, Intel Xeon)."]}